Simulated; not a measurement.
{"formula": "Gd2Co7", "space_group": "R-3m", "property": "Bader charges", "method": {"name": "r²SCAN, with Bader's analysis of the density", "program": "our DFT code", "known_error": "In our tests on over 100 crystals, our DFT code's and VASP's mean charges of an element differed by 0.01 e in the median, and by about 0.3 e at most, in perchlorates, where our DFT code's match a calculation with all the electrons."}, "notes": ["Sites are numbered by element in the order of the structure's list, and are given only where an element's atoms differ by 0.05 e or more.", "A Bader charge is not an oxidation state: in a salt it's usually smaller, and in an alloy it also counts how the atoms share the space.", "Our own script averages the atoms' charges, and gives any maximum of the density on a bond between two like atoms of a non-metal or metalloid to those atoms.", "Electrons between the atoms, as in an electride, count as an atom's unless the density has a maximum there.", "The remaining notes are on the crystal's structure and ground state.", "r²SCAN puts the magnetic metals Cr, Fe and Co too low in energy beside many of their compounds, so one that has been made can seem unstable, most of all where that element is among its competing phases.", "r²SCAN can give a metal moments that are too large, or that the real one lacks, and can choose the wrong order."], "caution": "The crystal's structure or ground state is in some doubt; see the notes after the results.", "values": {"mean_charges_e": {"Gd": 1.37, "Co": -0.39}, "charges_of_unlike_sites_e": {"Gd1": 1.27, "Gd2": 1.48, "Co1": -0.59, "Co2": -0.3, "Co3": -0.3, "Co4": -0.32, "Co5": -0.46}, "mean_basin_volumes_Å3": {"Gd": 16.5, "Co": 14.0}}, "structure": {"cell": {"a": 5.038, "c": 35.711}, "sites": [["Gd", "6c", 0, 0, 0.3505], ["Gd", "6c", 0, 0, 0.4482], ["Co", "3a", 0, 0, 0], ["Co", "6c", 0, 0, 0.115], ["Co", "6c", 0, 0, 0.2236], ["Co", "9d", 0.5, 0, 0.5], ["Co", "18h", 0.1729, 0.8271, 0.7253]], "relaxed_in": "r²SCAN", "starting_structure": "a measured one from the Crystallography Open Database"}, "ground_state": {"method": "r²SCAN", "program": "our DFT code", "energy_above_hull_meV_per_atom": 2, "magnetic_order": "ferrimagnetic"}, "notes_on_the_results": {"notes": ["The remaining notes are on the crystal's structure and ground state.", "Learned potentials relaxed some other structures of this formula and put them higher, and DFT didn't calculate them, so one may still be lower."]}, "run_times": {"this_property": ["Our DFT code, r²SCAN single point with Bader charges (18 atoms, 432 k-points, spin-polarised): 80 s on 16 vCPUs (AMD EPYC)."]}}